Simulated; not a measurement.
{"material": "amorphous SiO₂/largely crystalline HfO₂ with an oxide layer of 75% Ac and 25% Y", "family": "dipole layers between amorphous silica and largely crystalline hafnia", "design": {"dopant": "Y", "codopant": "Ac", "share": 75}, "added_cations_1e14_per_cm2": {"Ac": 5.44, "Y": 1.81}, "method": "Learned potentials made this structure. NEP89 quenched the two films, and PET-MAD relaxed them, and then, with every mass set to 25 u, melted the middle of the stack at 5000 K, held it at 3200 K for 4.5 ps, cooled it to 1400 K in 9 ps and then to 100 K, and relaxed it. r²SCAN at 500 eV (PAW, Γ point, dipole correction) then relaxed it for up to 12 steps, towards 0.12 eV/Å. Atoms tagged 0 stayed where the potentials put them, and those tagged 2 moved as one body. The undoped stacks' and crystalline oxides' values were calculated beforehand in the DFT code, with the same PAW files. A threshold shift is the vacuum step of a blank, which is the same stack with a layer of HfO₂, less this stack's.", "check_against_measurements": "This method missed its check: for six elements, differences between mean shifts were 0.32 V off, where 0.25 was allowed and predicting no change gives 0.44. That supports a large change's direction, and not its size. The other quantities are unchecked. No measured shift was compared for Ac. Measured with Y alone, in other stacks: −0.14 V for 0.1 nm of its oxide, and −0.22 V for 0.7 nm (Zheng et al., IEEE Transactions on Electron Devices, 2022).", "limits": "There is no silicon channel, gate metal or fixed charge, and the layer was put at the interface by hand. The potentials have no explicit long-range electrostatics. PET-MAD's energies favour large dipoles more than r²SCAN's do, so it probably exaggerates differences between layers. The slab's free faces can set its gap. The melt's height is fixed by an assumed volume for each oxide, which the added thickness mostly repeats.", "note": "This is one small glass. Its step scatters from glass to glass by 0.6 to 1.2 V, depending on the layer, so only the mean of many is a prediction. A state's shares are as the DFT code divides it among the atoms, and another division would give other shares.", "zero_of_the_shifts": "The blank only adds HfO₂ to HfO₂, which should shift nothing, yet its vacuum step lies 0.26 ± 0.05 V from that of the stack with no layer, for an unknown cause. So the zero of these shifts is unsure by about that much, and those from the blank were mostly more negative than the measured ones.", "threshold_shift_of_all_cells_V": {"mean": -0.555, "standard_error": 0.07, "cells": 128, "mean_from_the_stack_with_no_layer": -0.291}, "r2SCAN": {"vacuum_step_hafnia_less_silica_eV": -1.321, "slab_gap_eV": 3.899, "highest_filled_state_shares": {"Si": 0.01, "O": 0.91, "Hf": 0.01, "Ac": 0.06, "Y": 0.01}, "lowest_empty_state_shares": {"Si": 0.0, "O": 0.39, "Hf": 0.61, "Ac": 0.0, "Y": 0.0}, "threshold_shift_V": 0.7, "largest_force_left_eV_per_angstrom": 0.083, "dopants": {"Ac": {"effective_coordination_number": 5.6, "oxygen_bond_angstrom": 2.531, "share_of_its_oxygens_on_Si": 0.78, "share_of_its_oxygens_on_Hf": 0.33}, "Y": {"effective_coordination_number": 4.84, "oxygen_bond_angstrom": 2.241, "share_of_its_oxygens_on_Si": 0.5, "share_of_its_oxygens_on_Hf": 0.3}}, "Si_O_Si_bridges": 38, "oxygens_on_one_Si": 20, "O_O_bonds": 0}, "structure_from_the_learned_potentials": {"cell_angstrom": [10.5, 10.5, 30.0], "elements": "Si O O Si Si O O O O Si O O O Si O Si O Si O O O O Si O Si Si Si Si O O Si O O O Si Si Si Si O O O O Si O O O Si O O O O O O O O Si O O O O O O O O O Si O Si O Si O Si O O O Hf O O Hf O Hf Hf Hf O O Hf Hf O Hf O O O Hf O Hf O O O O O Hf Hf O O Hf O Hf O O O O O O Hf Hf O O Hf O O O O O Hf O Hf O O O Hf O Hf O O O Hf Hf O O Hf O O O O O Ac Y O O O O O O Ac O O O Ac O O Ac Ac Ac Y", "tags": "01111010111010101101110001110011001101001000010100111111110111100010000121221121212121122221121111212221221111211112212212112222221221121211212111111111111111111111", "positions_angstrom": [[6.169, 8.598, 8.54], [0.244, 9.833, 12.192], [9.807, 3.122, 9.834], [9.446, 9.99, 11.167], [8.075, 0.323, 16.555], [3.147, 6.063, 6.781], [1.057, 4.543, 14.366], [7.966, 6.501, 6.037], [5.367, 8.103, 9.849], [7.462, 3.359, 16.596], [10.434, 2.052, 13.949], [3.481, 0.656, 8.2], [9.328, 10.054, 17.25], [1.668, 5.991, 7.471], [5.625, 7.884, 12.423], [1.436, 3.488, 6.172], [9.78, 7.578, 13.28], [0.623, 8.263, 12.674], [7.749, 8.847, 8.731], [3.98, 3.912, 19.392], [5.117, 1.288, 10.204], [0.224, 5.413, 10.632], [9.06, 3.06, 6.517], [9.16, 4.525, 7.162], [2.323, 1.757, 8.388], [10.242, 3.954, 11.174], [3.653, 1.381, 13.667], [1.103, 3.145, 13.597], [2.502, 4.258, 5.159], [5.231, 5.897, 5.381], [8.59, 7.704, 9.516], [3.797, 8.954, 19.056], [0.892, 1.212, 8.91], [1.892, 6.64, 8.951], [5.995, 7.171, 11.015], [1.643, 2.54, 17.746], [6.396, 6.218, 6.525], [1.597, 6.254, 10.51], [6.425, 4.864, 7.462], [9.197, 1.808, 7.551], [7.592, 7.023, 10.637], [5.918, 7.503, 7.38], [6.14, 3.351, 6.885], [2.119, 2.193, 6.836], [5.834, 2.175, 7.954], [2.92, 2.626, 9.676], [3.899, 4.96, 5.808], [2.85, 5.417, 11.066], [10.445, 3.09, 5.577], [4.702, 3.563, 6.136], [4.134, 5.588, 13.406], [1.666, 8.438, 13.893], [1.032, 3.291, 11.955], [5.891, 3.348, 17.053], [5.431, 5.674, 11.051], [3.918, 2.156, 10.894], [4.457, 3.439, 11.729], [9.237, 0.613, 10.022], [7.493, 2.953, 6.002], [3.408, 1.147, 12.068], [9.63, 8.544, 10.411], [1.475, 7.55, 11.475], [5.111, 1.699, 14.292], [9.209, 6.753, 8.368], [0.376, 6.528, 6.55], [5.028, 0.92, 8.619], [6.702, 10.17, 17.069], [9.854, 1.72, 9.033], [5.696, 10.062, 8.119], [9.309, 6.097, 6.92], [1.32, 4.409, 7.531], [4.187, 5.043, 11.878], [7.394, 10.054, 23.024], [5.298, 8.773, 15.293], [2.14, 2.318, 24.789], [5.644, 3.69, 23.314], [8.539, 4.416, 17.326], [0.247, 0.456, 19.581], [3.896, 6.273, 24.417], [2.304, 6.185, 21.063], [2.144, 3.688, 23.316], [2.069, 7.618, 17.237], [9.143, 8.94, 23.317], [7.351, 3.157, 19.241], [5.647, 5.128, 24.84], [7.094, 1.879, 20.731], [0.614, 7.326, 20.771], [7.392, 7.528, 22.832], [0.396, 6.275, 24.417], [0.391, 7.527, 22.832], [9.144, 7.569, 24.79], [5.617, 8.629, 21.22], [2.132, 10.073, 19.355], [5.646, 10.378, 24.839], [2.11, 4.84, 19.499], [5.372, 1.09, 20.126], [5.406, 6.278, 20.305], [9.295, 3.173, 21.043], [2.141, 7.568, 24.792], [2.367, 0.922, 20.918], [2.143, 8.939, 23.318], [7.396, 6.275, 24.416], [3.889, 7.527, 22.833], [8.198, 10.296, 12.137], [0.394, 1.025, 24.414], [0.394, 10.052, 23.026], [0.57, 2.001, 20.798], [5.56, 5.849, 17.552], [2.119, 8.771, 21.135], [0.137, 5.646, 19.683], [0.39, 2.276, 22.83], [3.298, 6.894, 15.835], [0.592, 3.104, 18.974], [9.102, 4.308, 19.293], [7.161, 7.42, 20.695], [9.144, 10.378, 24.84], [3.887, 2.276, 22.831], [5.852, 4.651, 19.106], [0.396, 4.804, 23.027], [2.145, 10.377, 24.841], [2.04, 3.466, 21.133], [5.641, 2.32, 24.785], [0.985, 1.815, 16.538], [3.886, 7.584, 20.581], [2.147, 5.127, 24.842], [3.894, 1.026, 24.415], [9.141, 2.32, 24.786], [3.894, 4.803, 23.026], [5.642, 7.569, 24.788], [9.144, 3.69, 23.314], [7.774, 5.612, 19.917], [7.395, 1.026, 24.413], [3.893, 10.052, 23.027], [8.248, 0.378, 20.257], [7.6, 8.272, 18.938], [5.643, 8.94, 23.316], [3.931, 2.289, 20.681], [7.39, 2.279, 22.829], [5.649, 3.438, 21.241], [9.228, 9.545, 19.23], [9.145, 5.128, 24.84], [9.202, 8.285, 21.036], [7.395, 4.805, 23.024], [2.877, 6.506, 18.7], [7.635, 3.729, 15.023], [7.971, 2.157, 13.266], [6.406, 7.776, 17.055], [2.253, 4.02, 17.417], [8.319, 0.171, 14.946], [0.66, 8.479, 19.071], [2.632, 2.625, 14.055], [2.78, 1.548, 18.459], [0.422, 6.971, 16.573], [9.635, 5.686, 15.15], [3.117, 0.088, 14.498], [7.802, 7.209, 15.608], [8.132, 1.898, 16.869], [0.616, 10.478, 15.185], [2.171, 9.651, 17.114], [9.012, 3.984, 12.212], [7.5, 8.622, 13.763], [3.981, 4.61, 15.748], [4.477, 0.334, 16.567], [3.809, 7.912, 13.947]]}, "structure_after_r2SCAN": {"cell_angstrom": [10.5, 10.5, 30.0], "elements": "Si O O Si Si O O O O Si O O O Si O Si O Si O O O O Si O Si Si Si Si O O Si O O O Si Si Si Si O O O O Si O O O Si O O O O O O O O Si O O O O O O O O O Si O Si O Si O Si O O O Hf O O Hf O Hf Hf Hf O O Hf Hf O Hf O O O Hf O Hf O O O O O Hf Hf O O Hf O Hf O O O O O O Hf Hf O O Hf O O O O O Hf O Hf O O O Hf O Hf O O O Hf Hf O O Hf O O O O O Ac Y O O O O O O Ac O O O Ac O O Ac Ac Ac Y", "tags": "01111010111010101101110001110011001101001000010100111111110111100010000121221121212121122221121111212221221111211112212212112222221221121211212111111111111111111111", "positions_angstrom": [[6.169, 8.598, 8.54], [0.227, 9.715, 12.212], [9.752, 3.145, 9.765], [9.462, 9.923, 11.151], [8.082, 0.104, 16.468], [3.147, 6.063, 6.781], [0.967, 4.388, 14.253], [7.966, 6.501, 6.037], [5.33, 8.085, 9.808], [7.515, 3.132, 16.511], [10.33, 1.893, 13.851], [3.481, 0.656, 8.2], [9.353, 9.847, 17.155], [1.668, 5.991, 7.471], [5.502, 7.79, 12.356], [1.436, 3.488, 6.172], [9.716, 7.421, 13.153], [0.582, 8.117, 12.65], [7.749, 8.847, 8.731], [4.133, 3.642, 19.341], [5.14, 1.275, 10.195], [0.203, 5.379, 10.622], [9.06, 3.06, 6.517], [9.16, 4.525, 7.162], [2.323, 1.757, 8.388], [10.19, 3.919, 11.142], [3.553, 1.227, 13.596], [0.998, 2.985, 13.507], [2.502, 4.258, 5.159], [5.231, 5.897, 5.381], [8.58, 7.695, 9.513], [3.95, 8.68, 18.963], [0.892, 1.212, 8.91], [1.892, 6.64, 8.951], [5.934, 7.124, 10.955], [1.804, 2.291, 17.649], [6.396, 6.218, 6.525], [1.588, 6.193, 10.493], [6.425, 4.864, 7.462], [9.197, 1.808, 7.551], [7.556, 7.039, 10.631], [5.918, 7.503, 7.38], [6.14, 3.351, 6.885], [2.119, 2.193, 6.836], [5.834, 2.175, 7.954], [2.941, 2.632, 9.648], [3.899, 4.96, 5.808], [2.826, 5.305, 10.99], [10.445, 3.09, 5.577], [4.702, 3.563, 6.136], [4.149, 5.512, 13.307], [1.567, 8.233, 13.922], [0.956, 3.156, 11.861], [5.967, 3.061, 17.048], [5.404, 5.611, 10.92], [3.911, 2.114, 10.868], [4.463, 3.378, 11.708], [9.29, 0.621, 10.07], [7.493, 2.953, 6.002], [3.39, 1.056, 11.98], [9.679, 8.516, 10.337], [1.507, 7.479, 11.467], [4.95, 1.677, 14.302], [9.209, 6.753, 8.368], [0.376, 6.528, 6.55], [5.028, 0.92, 8.619], [6.721, 9.995, 17.05], [9.854, 1.72, 9.033], [5.696, 10.062, 8.119], [9.309, 6.097, 6.92], [1.32, 4.409, 7.531], [4.182, 4.98, 11.787], [7.537, 9.659, 22.901], [5.272, 8.626, 15.245], [2.283, 1.923, 24.667], [5.788, 3.295, 23.191], [8.582, 4.181, 17.247], [0.372, 0.147, 19.443], [4.039, 5.878, 24.294], [2.444, 5.85, 20.982], [2.287, 3.293, 23.194], [2.084, 7.336, 17.128], [9.286, 8.545, 23.194], [7.502, 2.824, 19.137], [5.79, 4.733, 24.718], [7.223, 1.543, 20.596], [0.746, 6.99, 20.639], [7.536, 7.133, 22.71], [0.539, 5.88, 24.294], [0.534, 7.132, 22.71], [9.287, 7.174, 24.667], [5.749, 8.284, 21.117], [2.249, 9.752, 19.234], [5.789, 9.983, 24.717], [2.26, 4.536, 19.405], [5.505, 0.757, 20.002], [5.534, 5.985, 20.133], [9.435, 2.848, 20.944], [2.284, 7.173, 24.669], [2.489, 0.591, 20.814], [2.286, 8.544, 23.195], [7.539, 5.88, 24.293], [4.032, 7.132, 22.711], [8.156, 10.16, 12.051], [0.537, 0.63, 24.292], [0.537, 9.658, 22.904], [0.701, 1.672, 20.663], [5.656, 5.579, 17.428], [2.246, 8.43, 21.017], [0.26, 5.313, 19.603], [0.533, 1.881, 22.708], [3.354, 6.66, 15.759], [0.722, 2.808, 18.854], [9.228, 3.991, 19.182], [7.296, 7.091, 20.557], [9.287, 9.983, 24.717], [4.03, 1.881, 22.708], [5.99, 4.35, 18.934], [0.539, 4.409, 22.904], [2.288, 9.982, 24.718], [2.174, 3.126, 21.023], [5.784, 1.925, 24.663], [1.196, 1.582, 16.41], [4.01, 7.268, 20.442], [2.29, 4.732, 24.719], [4.037, 0.631, 24.292], [9.284, 1.925, 24.663], [4.037, 4.408, 22.904], [5.785, 7.174, 24.665], [9.287, 3.295, 23.192], [7.901, 5.28, 19.826], [7.538, 0.631, 24.29], [4.036, 9.657, 22.904], [8.407, 0.045, 20.185], [7.711, 7.971, 18.825], [5.786, 8.545, 23.193], [4.063, 1.949, 20.536], [7.533, 1.884, 22.707], [5.788, 3.065, 21.146], [9.345, 9.228, 19.096], [9.288, 4.733, 24.717], [9.339, 7.949, 20.936], [7.538, 4.41, 22.902], [2.916, 6.271, 18.636], [7.541, 3.583, 14.955], [7.933, 2.017, 13.16], [6.346, 7.605, 16.996], [2.455, 3.753, 17.344], [8.283, -0.042, 14.855], [0.749, 8.171, 18.967], [2.493, 2.419, 13.966], [2.911, 1.294, 18.412], [0.427, 6.69, 16.527], [9.543, 5.516, 15.026], [3.116, -0.15, 14.332], [7.754, 7.1, 15.566], [8.233, 1.69, 16.72], [0.572, 10.286, 15.1], [2.222, 9.374, 17.046], [8.97, 3.947, 12.181], [7.445, 8.448, 13.668], [4.14, 4.366, 15.562], [4.49, 0.183, 16.456], [3.742, 7.8, 13.92]]}, "run_times": ["melt and quench of 2 cells with the learned potential PET-MAD, 64 runs (164 atoms): 2,298 to 8,428 s each on 4 vCPUs (AMD EPYC, Intel Xeon).", "r²SCAN relaxation, 128 runs (164 atoms): 363 to 3,059 s each on 16 vCPUs (AMD EPYC, Intel Xeon).", "HSE06 single point, 4 runs (164 atoms): 1,008 to 1,417 s each on 16 vCPUs (AMD EPYC, Intel Xeon)."]}